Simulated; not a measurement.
{"conductor": "Al3Ir (space group P6_3/mmc)", "space_group": "P6_3/mmc (194)", "shape": "a free-standing (10-10) film with both faces ending in Al", "atoms_in_the_bare_cut's_repeat": "Al32Ir10", "nominal_thickness_nm_at_r²SCAN's_lattice": 1.94, "series": ["The (10-10) films of Al3Ir (space group P6_3/mmc) with both faces ending in Al", "Conductors' bare films of about 1.8 nm in thickness"], "about": "The ballistic conductance counts the channels that are open along the current, with the atoms at rest. It's the most that this perfect periodic structure could pass, with ideal contacts, and isn't a resistivity: a real line conducts far less once it's longer than a mean free path, and roughness can scatter its surface's states most.", "method": "Plane-wave PAW DFT in VASP, in r²SCAN, PBEsol, RPBE and PBEsol+SOC, at 450 eV, with the datasets Al and Ir, about 15 Å of vacuum and no dipole correction. The structure is r²SCAN's, and in PBEsol and RPBE it's scaled evenly to that method's own bulk volume, without being relaxed again. PBEsol+SOC adds spin–orbit coupling to PBEsol's converged potential, without further self-consistency. The self-consistent run, which gives the work function, has a Gaussian smearing of 0.06 eV, and k-points that span 60 Å or more. In its fixed potential we took the bands and their slopes at 66 k-points in r²SCAN. Our own script then continued each level linearly across its cell of that mesh, found the chemical potential at 300 K, and averaged the number of open channels over the electrons' energies. The bulk's values are calculated likewise, along the same direction. The nominal thickness is that of a layer that holds the conductor's atoms at the bulk's mean volume for an atom. The excess energy is at 0 K, over as much of the bulk crystal as its atoms make, with the rest as Al metal. That is a lower bound, as the conductor may form a richer compound before it can stand beside that element. 1 fΩ m² is 10⁻¹⁵ Ω m², and one quantum is 77.5 µS.", "structure_found_by": "It's a flat cut through the crystal. It keeps r²SCAN's bulk lattice along its plane, in the shortest repeat. PBEsol relaxed all its atoms, both as cut and from a shaken start with no symmetry. The shaken one ended 0.833 eV lower, and r²SCAN then relaxed that. Longer repeats and other packings weren't searched, so it needn't be the lowest form, and a real film might reconstruct or break up. r²SCAN's relaxation has 0.1 eV of smearing, and k-points that span 40 Å or more. With those it also tried a start with parallel moments and one with mixed signs. No moment of 0.1 μB stayed that lowers the cell by 3 meV, so the final runs start with no spin.", "tests": "Our sums gave free electrons' exact conductance within 1% in one, two and three dimensions, but they can miscount at a node or a small gap, usually upwards, unless the mesh there is very fine. Several metals' bulk conductances are within about 1% of those that a second code, our DFT code, gave by another method, and CoSi's and CuAl2's within 3%. A finer mesh moved most tested bulks' by at most about 1%. In seven films, of Cu, Ru, Mo, NiAl, MoP, CoSi and NbAs, a cutoff of 600 eV, 5 Å more vacuum, denser k-points or a finer mesh for the bands moved r²SCAN's conductance by at most 1.1%, its excess energy by 0.4% and its work function by 0.03 eV (0.7%). ", "lab_check": "The conductance hasn't been checked against measurements. The work functions missed our check, on 24 clean faces of ten elements, in films of 1.5 nm or more, against Derry, Kern and Worth's recommended values (as arXiv:1902.07811 quotes them). On average r²SCAN's were 0.28 eV (5.9%) off, PBEsol's 0.20 eV (4.2%) and RPBE's 0.41 eV (8.7%), mostly too low, where our mark was 5%. Their changes between faces were 38 to 43% off, against a mark of 35%, though about 89% had the right sign.", "doubts": ["Some of these results are doubtful; see the notes after them."], "results": {"r²SCAN": {"ballistic_conductance_along": {"[1-210]": {"in_quanta_of_2e2_over_h_per_nm_of_width": 9.17, "per_area_of_the_cross_section_per_fOhm_m2": 0.366, "the_bulk's_per_fOhm_m2": 0.235, "over_the_bulk's": 1.56, "quanta_with_the_chemical_potential_shifted_by_eV": {"-0.2": 11.1, "-0.1": 9.98, "+0.1": 8.83, "+0.2": 7.91}, "conductivity_over_the_bulk's_if_all_states_had_one_lifetime": 1.64}, "[0001]": {"in_quanta_of_2e2_over_h_per_nm_of_width": 4.44, "per_area_of_the_cross_section_per_fOhm_m2": 0.177, "the_bulk's_per_fOhm_m2": 0.333, "over_the_bulk's": 0.532, "quanta_with_the_chemical_potential_shifted_by_eV": {"-0.2": 5.53, "-0.1": 5.11, "+0.1": 4.28, "+0.2": 4.13}, "conductivity_over_the_bulk's_if_all_states_had_one_lifetime": 0.381}}, "density_of_states_at_the_chemical_potential_per_eV_and_atom_of_the_conductor": 0.175, "the_bulk's_density_of_states": 0.224, "work_function_eV": 4.33, "excess_energy_eV_per_atom": 0.143, "excess_energy_per_nominal_surface_J_m2": 1.45}, "PBEsol": {"lengths_scaled_by": 0.9998, "ballistic_conductance_along": {"[1-210]": {"in_quanta_of_2e2_over_h_per_nm_of_width": 9.35, "per_area_of_the_cross_section_per_fOhm_m2": 0.373, "the_bulk's_per_fOhm_m2": 0.268, "over_the_bulk's": 1.39, "quanta_with_the_chemical_potential_shifted_by_eV": {"-0.2": 11.5, "-0.1": 10.2, "+0.1": 8.97, "+0.2": 7.97}, "conductivity_over_the_bulk's_if_all_states_had_one_lifetime": 1.37}, "[0001]": {"in_quanta_of_2e2_over_h_per_nm_of_width": 4.82, "per_area_of_the_cross_section_per_fOhm_m2": 0.192, "the_bulk's_per_fOhm_m2": 0.392, "over_the_bulk's": 0.491, "quanta_with_the_chemical_potential_shifted_by_eV": {"-0.2": 5.53, "-0.1": 5.3, "+0.1": 4.82, "+0.2": 5.04}, "conductivity_over_the_bulk's_if_all_states_had_one_lifetime": 0.348}}, "density_of_states_at_the_chemical_potential_per_eV_and_atom_of_the_conductor": 0.198, "the_bulk's_density_of_states": 0.249, "work_function_eV": 4.28, "excess_energy_eV_per_atom": 0.145, "excess_energy_per_nominal_surface_J_m2": 1.48}, "RPBE": {"lengths_scaled_by": 1.0118, "ballistic_conductance_along": {"[1-210]": {"in_quanta_of_2e2_over_h_per_nm_of_width": 9.26, "per_area_of_the_cross_section_per_fOhm_m2": 0.365, "the_bulk's_per_fOhm_m2": 0.259, "over_the_bulk's": 1.41, "quanta_with_the_chemical_potential_shifted_by_eV": {"-0.2": 11.4, "-0.1": 10.1, "+0.1": 8.79, "+0.2": 7.84}, "conductivity_over_the_bulk's_if_all_states_had_one_lifetime": 1.39}, "[0001]": {"in_quanta_of_2e2_over_h_per_nm_of_width": 4.73, "per_area_of_the_cross_section_per_fOhm_m2": 0.187, "the_bulk's_per_fOhm_m2": 0.377, "over_the_bulk's": 0.495, "quanta_with_the_chemical_potential_shifted_by_eV": {"-0.2": 5.41, "-0.1": 5.21, "+0.1": 4.57, "+0.2": 4.48}, "conductivity_over_the_bulk's_if_all_states_had_one_lifetime": 0.352}}, "density_of_states_at_the_chemical_potential_per_eV_and_atom_of_the_conductor": 0.199, "the_bulk's_density_of_states": 0.251, "work_function_eV": 4.17, "excess_energy_eV_per_atom": 0.115, "excess_energy_per_nominal_surface_J_m2": 1.15}, "PBEsol+SOC": {"lengths_scaled_by": 0.9998, "ballistic_conductance_along": {"[1-210]": {"in_quanta_of_2e2_over_h_per_nm_of_width": 9.15, "per_area_of_the_cross_section_per_fOhm_m2": 0.365, "the_bulk's_per_fOhm_m2": 0.267, "over_the_bulk's": 1.37, "quanta_with_the_chemical_potential_shifted_by_eV": {"-0.2": 11.2, "-0.1": 10.2, "+0.1": 8.9, "+0.2": 7.81}, "conductivity_over_the_bulk's_if_all_states_had_one_lifetime": 1.35}, "[0001]": {"in_quanta_of_2e2_over_h_per_nm_of_width": 4.12, "per_area_of_the_cross_section_per_fOhm_m2": 0.164, "the_bulk's_per_fOhm_m2": 0.379, "over_the_bulk's": 0.434, "quanta_with_the_chemical_potential_shifted_by_eV": {"-0.2": 4.28, "-0.1": 4.49, "+0.1": 4.52, "+0.2": 4.97}, "conductivity_over_the_bulk's_if_all_states_had_one_lifetime": 0.288}}, "density_of_states_at_the_chemical_potential_per_eV_and_atom_of_the_conductor": 0.191, "the_bulk's_density_of_states": 0.254}}, "agreement_on_the_conductance_per_area": {"[1-210]": {"range_across_methods_as_percent_of_their_mean": 2, "it_is": "above the bulk's in every method"}, "[0001]": {"range_across_methods_as_percent_of_their_mean": 16, "it_is": "below the bulk's in every method"}}, "inside_the_film": {"about": "In r²SCAN. The shares of the conductance along [1-210] weigh each state by its projections on the atoms' spheres, which favour d orbitals.", "layers": 16, "spacings_of_the_top_layers_in_the_bulk_and_here_A": [[1.232, 0.873], [1.232, 1.44], [1.232, 1.371]], "percent_of_the_conductance_by_layer_from_the_top": [["Al2", 5.3], ["Al2Ir", 12.0], ["Al2Ir", 12.6], ["Al2", 2.4], ["Al2Ir", 6.5], ["Al2Ir", 5.4], ["Al2", 1.2], ["Al2Ir", 4.7], ["Al2Ir", 4.7], ["Al2", 1.2], ["Al2Ir", 5.4], ["Al2Ir", 6.5], ["Al2", 2.4], ["Al2Ir", 12.6], ["Al2Ir", 12.0], ["Al2", 5.3]]}, "structure_in_r²SCAN": {"repeat_A": [[4.2693, 0.0, 0.0], [0.0, 7.7377, 0.0]], "currents'_directions": {"[1-210]": [1.0, 0.0, 0.0], "[0001]": [0.0, 1.0, 0.0]}, "atoms_A": [["Al", 2.133, 5.741, 7.442], ["Al", 2.133, 2.934, 7.529], ["Ir", -0.002, 1.935, 8.75], ["Al", -0.002, 7.46, 7.504], ["Al", -0.002, 4.479, 8.821], ["Ir", 2.133, 5.61, 10.076], ["Al", 2.133, 3.014, 10.153], ["Al", 2.133, 8.089, 9.168], ["Al", -0.002, 5.804, 11.183], ["Al", -0.002, 1.646, 11.156], ["Ir", 2.133, 1.909, 12.557], ["Al", 2.133, 7.155, 12.195], ["Al", 2.133, 4.48, 12.441], ["Ir", -0.002, 5.758, 13.682], ["Al", -0.002, 3.196, 13.605], ["Al", -0.002, 8.302, 13.65], ["Al", 2.133, 5.845, 14.842], ["Al", 2.133, 1.911, 14.967], ["Ir", -0.002, 1.934, 16.207], ["Al", -0.002, 7.122, 16.129], ["Al", -0.002, 4.476, 16.068], ["Ir", 2.133, 5.803, 17.299], ["Al", 2.133, 3.253, 17.377], ["Al", 2.133, 8.345, 17.438], ["Al", -0.002, 5.779, 18.539], ["Al", -0.002, 1.976, 18.663], ["Ir", 2.133, 1.888, 19.823], ["Al", 2.133, 7.064, 19.9], ["Al", 2.133, 4.433, 19.855], ["Ir", -0.002, 5.777, 20.949], ["Al", -0.002, 3.285, 21.311], ["Al", -0.002, 8.347, 21.064], ["Al", 2.133, 5.514, 22.349], ["Al", 2.133, 1.934, 22.322], ["Ir", -0.002, 1.74, 23.43], ["Al", -0.002, 6.882, 23.352], ["Al", -0.002, 4.219, 24.338], ["Ir", 2.133, 5.802, 24.755], ["Al", 2.133, 3.589, 26.001], ["Al", 2.133, 8.346, 24.685], ["Al", -0.002, 6.801, 25.977], ["Al", -0.002, 1.87, 26.063]]}, "notes_on_the_results": {"doubts": ["An atom moved by 1.3 Å from the ideal cut, so this has partly rebuilt itself, and may no longer have the named faces or the crystal's packing."]}, "run_times": ["r²SCAN relaxation of a bulk crystal, in VASP, 4 runs (1 to 8 atoms): 12 to 162 s each on 16 vCPUs (AMD EPYC, Intel Xeon).", "r²SCAN bands of a bulk crystal, in VASP (8 atoms): 291 s on 32 vCPUs (AMD EPYC).", "PBEsol relaxation of a bulk crystal, in VASP, 4 runs (1 to 8 atoms): 6 to 60 s each on 16 vCPUs (AMD EPYC, Intel Xeon).", "PBEsol bands of a bulk crystal, in VASP (8 atoms): 120 s on 32 vCPUs (Intel Xeon).", "RPBE relaxation of a bulk crystal, in VASP, 4 runs (1 to 8 atoms): 6 to 88 s each on 16 vCPUs (AMD EPYC).", "RPBE bands of a bulk crystal, in VASP (8 atoms): 118 s on 32 vCPUs (AMD EPYC).", "PBEsol bands with spin–orbit coupling of a bulk crystal, in VASP (8 atoms): 582 s on 32 vCPUs (Intel Xeon).", "PBEsol relaxation of a film, in VASP, which ended unfinished, 2 runs (42 atoms): 3,486 to 4,861 s each on 32 vCPUs (AMD EPYC, Intel Xeon).", "PBEsol relaxation of a film, in VASP, 2 runs (42 atoms): 710 to 1,017 s each on 32 vCPUs (AMD EPYC).", "r²SCAN relaxation of a film, in VASP (42 atoms): 6,585 s on 32 vCPUs (AMD EPYC).", "r²SCAN single point of a film, in VASP, 2 runs (42 atoms): 2,327 to 3,174 s each on 32 vCPUs (AMD EPYC).", "r²SCAN bands of a film, in VASP (42 atoms): 4,539 s on 32 vCPUs (AMD EPYC).", "r²SCAN single point of a bulk crystal, in VASP, 2 runs (1 to 8 atoms): 20 to 303 s each on 16 vCPUs (AMD EPYC).", "PBEsol bands of a film, in VASP (42 atoms): 2,042 s on 32 vCPUs (AMD EPYC).", "PBEsol single point of a bulk crystal, in VASP, 2 runs (1 to 8 atoms): 5 to 94 s each on 16 vCPUs (AMD EPYC).", "RPBE bands of a film, in VASP (42 atoms): 1,615 s on 32 vCPUs (AMD EPYC).", "RPBE single point of a bulk crystal, in VASP, 2 runs (1 to 8 atoms): 37 to 77 s each on 16 vCPUs (AMD EPYC, Intel Xeon).", "PBEsol bands with spin–orbit coupling of a film, in VASP (42 atoms): 5,995 s on 32 vCPUs (AMD EPYC)."]}